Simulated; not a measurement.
{"material": "A free film of monoclinic (P2₁/c) Hf0.5Zr0.5O2 with (110) faces, 8 layers of cations thick, at its crystal's own lattice, with 3 × (HCl taken up) on each face of the cell", "series": ["A free film of monoclinic (P2₁/c) Hf0.5Zr0.5O2 with (110) faces, 8 layers of cations thick, at its crystal's own lattice, with both faces ended alike. What changes is the ending.", "A free film of a compound in the phase monoclinic (P2₁/c) with (110) faces, 8 layers of cations thick, at its crystal's own lattice, with 3 × (HCl taken up) on each face of the cell. What changes is the compound.", "A free film of Hf0.5Zr0.5O2 with faces that come from the fluorite cube's {110}, 8 layers of cations thick, at its crystal's own lattice, with 3 × (HCl taken up) on each face of the cell. What changes is the phase and its face.", "A free film of monoclinic (P2₁/c) Hf0.5Zr0.5O2 with (110) faces, 8 layers of cations thick, at its crystal's own lattice, with n × (HCl taken up) on each face of the cell. What changes is the number n."], "method": "Plane-wave PAW DFT in VASP 6.6.1, with static nuclei and a 600 eV cutoff, on a neutral periodic film of Zr8Hf8O32Cl6H6 with 14 Å of vacuum and a dipole correction. It was cut from the crystal's r²SCAN+rVV10 structure (indexed on a cell of 5.109, 5.208 and 5.269 Å at 90.0°, 99.2° and 90.0°), with a face of 5.269 × 7.295 Å at 96.4°. Hf and Zr fill alternate planes, which cross the film. Energies are on a 2×1 k-mesh that is shifted off Γ. Levels are on a 2×2 one with Γ, which can miss a band's edge, and so are HSE06's energies, as differences from r²SCAN+rVV10's. One-shot HSE06 is HSE06's energy and levels on r²SCAN+rVV10's orbitals, without self-consistency. There is no vibrational energy, substrate or electrode. The learned potential PET-MAD, with an electrostatic term of ours, relaxed 1350 arrangements of a face on 1 cut of the crystal, with the inside held, and then 48 whole films. It also relaxed 4 starts made from the forms that like films take at another thickness or strain, in a smaller cell or in a like compound, or from its own with Hf and Zr exchanged. This film comes from such a start. With steps from PET-MAD, r²SCAN+rVV10 relaxed 5 structures, and this is the lowest that keeps the phase. The others ended +0.06, +0.08, +0.10 and +0.18 eV from it. No larger cell was searched, and no other phase unless this film or a like one fell into it. Every atom was free, with no symmetry. The other functionals' values are single points on that structure and on its crystal's. By our own marks, a film keeps its phase if at most a twentieth of its middle layers' bonds break, as few are new, and as vectors they lie within 0.42 Å of the crystal's on average. A bond that moves by over 1.2 Å counts as broken.", "known_errors": ["We have no measured energy for this sort of ending.", "The crystals' ionisation energies in HSE06, one-shot or self-consistent, against 9 from photoemission on oxides and GaN: 7% off on average (our mark is 10%), and 3 are too large in size; the changes between them are 71% off (mark 50%), and 24 of 27 go the right way. This missed our marks.", "A search with twice the effort, from another seed, found a lower form, by over 0.02 J/m², in 3 of 34 films with an ending or moved ions that keep their phase. The largest gain was 0.09 J/m², or 8% of their mean surface energy.", "The records give the forms so found, but a film with no such start may have missed as much.", "With hydrogen on the faces, the levels depend on which of several nearly tied arrangements is lowest. In 33 of our first 94 watered films with several forms, those within 0.1 eV of each other differed by over 0.5 eV in the vacuum's step, and by up to 1.9 eV, or 30% of an ionisation energy.", "In PBEsol, Quantum ESPRESSO's energies for each area differ from VASP's by 1.1% on average, in 82 of our bare films.", "On average over the 306 of our bare Hf0.5Zr0.5O2 films that had both, one-shot HSE06 differs from self-consistent HSE06 by 0.2% in the energy for each area, +0.05 eV (+0.6%) in the ionisation energy and +0.13 eV (+2.4%) in the gap."], "thickness_at_the_crystal's_density_nm": 1.45, "r²SCAN+rVV10_phase": "Of the 78 bonds that its middle has as cut, it has broken 0, and it has made 0 new. As vectors they lie 0.06 Å from the crystal's. The coordination there is 6.7. So it keeps its phase.", "energies": {"about": "The film's energy over that of its crystal and the gases, for the area of its two faces, so it's their mean. The cell takes up 6 HCl, as free molecules at 0 K.", "surface_energy_J_per_m2": {"r²SCAN+rVV10": -0.238, "r²SCAN": -0.21, "PBEsol": -0.281, "LDA": -0.548, "one-shot HSE06": -0.141}, "the_compound's_usual_phase": "monoclinic (P2₁/c)", "the_film's_energy_over_that_phase's_crystal_and_the_gases_meV_per_cation": {"r²SCAN+rVV10": -70.6, "r²SCAN": -62.3, "PBEsol": -83.7, "LDA": -163.0, "one-shot HSE06": -42.0}, "its_own_crystal's_part_of_that_meV_per_cation": {"r²SCAN+rVV10": 0.4, "r²SCAN": 0.3, "PBEsol": 0.1, "LDA": 0.3, "one-shot HSE06": 0.1}, "coverage": "7.85 × (HCl taken up) per nm²", "energy_of_the_change_from_the_bare_film_eV": {"for": "each (HCl taken up)", "r²SCAN+rVV10": -1.623, "r²SCAN": -1.419, "PBEsol": -1.376, "LDA": -1.738, "one-shot HSE06": -1.259, "methods_agree_on_the_sign": "yes"}}, "r²SCAN+rVV10_stress": {"about": "The film's stress beyond its crystal's, as the mean of its two faces. It's positive where a face would shrink, and x is along the cell's first axis.", "surface_stress_N_per_m": {"xx": -1.47, "yy": -2.17, "xy": -0.79}}, "levels_eV": {"the_top's_vacuum_over_the_bottom's": {"r²SCAN+rVV10": -0.14, "r²SCAN": -0.14, "PBEsol": -0.13, "LDA": -0.12}, "about_the_edges": "Against the vacuum beside each face. The film's own edges are its last filled and first empty levels, wherever in the film they lie. The crystal's edges are those of the bulk, placed by the mean potential at the middle layers' cations, so they leave out surface states and confinement.", "the_film's_own_edges": {"r²SCAN+rVV10": {"top": {"ionisation_energy": 8.02, "electron_affinity": 4.24}, "bottom": {"ionisation_energy": 8.15, "electron_affinity": 4.38}, "gap": 3.78}, "one-shot HSE06": {"top": {"ionisation_energy": 8.68, "electron_affinity": 3.79}, "bottom": {"ionisation_energy": 8.81, "electron_affinity": 3.92}, "gap": 4.89}}, "the_crystal's_edges": {"r²SCAN+rVV10": {"top": {"ionisation_energy": 8.76, "electron_affinity": 4.43}, "bottom": {"ionisation_energy": 8.89, "electron_affinity": 4.57}, "gap": 4.32}, "one-shot HSE06": {"top": {"ionisation_energy": 9.49, "electron_affinity": 3.98}, "bottom": {"ionisation_energy": 9.62, "electron_affinity": 4.12}, "gap": 5.5}}, "change_in_the_crystal's_ionisation_energy_from_the_bare_film_as_the_faces'_mean": {"r²SCAN+rVV10": 2.69, "one-shot HSE06": 2.7, "methods_agree_on_the_sign": "yes"}}, "r²SCAN+rVV10_structure": {"about": "Coordinations are Hoppe's effective ones, with their weighted bond lengths. An anion's charge is Bader's, with its hydrogens'. A face's anions are those down to 1.2 Å under its outer layer of cations.", "space_group_within_0.05_A": "P1", "its_cut_leaves_two_like_faces": true, "the_crystal": {"coordination": 6.7, "bond_A": 2.134, "bader_charge_e": 2.66, "anions": ["4 O on 3 cations at 2.09 Å, -1.31 e", "4 O on 4 cations at 2.20 Å, -1.36 e"]}, "layers_of_cations_from_the_top": {"coordination": [6.5, 6.7, 6.7, 6.8, 6.7, 6.7, 6.7, 6.6], "bond_A": [2.209, 2.158, 2.136, 2.137, 2.136, 2.137, 2.156, 2.213], "bader_charge_e": [2.62, 2.65, 2.67, 2.67, 2.67, 2.67, 2.65, 2.63]}, "spacings_between_them_A": [1.61, 2.042, 1.56, 2.076, 1.561, 2.043, 1.611], "their_changes_from_the_crystal's_percent": [6.4, -3.2, 3.2, -1.6, 3.2, -3.2, 6.5], "each_face's_anions_and_any_foreign_ones_inside": {"top": ["2 Cl on 1 cation at 2.50 Å, -0.66 e", "1 Cl on 2 cations at 2.59 Å, -0.68 e", "3 O on 3 cations at 2.08 Å, -1.29 e", "1 OH on 3 cations at 2.26 Å, -0.67 e", "1 OH2 on 1 cation at 2.14 Å, -0.01 e"], "bottom": ["2 Cl on 1 cation at 2.50 Å, -0.66 e", "1 Cl on 2 cations at 2.56 Å, -0.67 e", "3 O on 3 cations at 2.08 Å, -1.29 e", "1 OH on 3 cations at 2.27 Å, -0.68 e", "1 OH2 on 1 cation at 2.16 Å, -0.01 e"]}, "cell_A": [[5.269, 0.0, 0.0], [-0.817, 7.249, 0.0], [0.0, 0.0, 31.2]], "fractional_positions": {"Cl": "0.1099 0.7815 0.7754; 0.8329 0.2831 0.7729; 0.6127 0.8779 0.7214; 0.4313 0.9237 0.2782; 0.9340 0.0268 0.2253; 0.2081 0.5206 0.2246", "H": "0.2497 0.0670 0.7670; 0.4977 0.2119 0.7577; 0.4844 0.5154 0.7378; 0.5510 0.2879 0.2610; 0.5423 0.5950 0.2388; 0.7891 0.7439 0.2310", "O": "0.3124 0.1780 0.7507; 0.3865 0.5020 0.7115; 0.9080 0.5263 0.6981; 0.0768 0.0143 0.6803; 0.7273 0.2342 0.6664; 0.2528 0.3464 0.6432; 0.3979 0.7401 0.6410; 0.8937 0.7323 0.6362; 0.4675 0.0339 0.5932; 0.9683 0.0486 0.5912; 0.6277 0.4271 0.5896; 0.1426 0.5329 0.5667; 0.8218 0.7650 0.5478; 0.3343 0.8601 0.5268; 0.9809 0.2458 0.5232; 0.4814 0.2537 0.5214; 0.5493 0.5521 0.4772; 0.0500 0.5615 0.4751; 0.7017 0.9481 0.4729; 0.2151 0.0467 0.4510; 0.8950 0.2790 0.4321; 0.4097 0.3797 0.4101; 0.0621 0.7588 0.4071; 0.5625 0.7719 0.4055; 0.1366 0.0753 0.3622; 0.6325 0.0642 0.3575; 0.7834 0.4633 0.3561; 0.3089 0.5767 0.3328; 0.9623 0.7967 0.3181; 0.1275 0.2816 0.3005; 0.6508 0.3018 0.2872; 0.7272 0.6295 0.2461", "Hf": "0.0738 0.2812 0.7027; 0.6196 0.4976 0.6528; 0.1649 0.8011 0.5859; 0.6982 0.0180 0.5357; 0.2442 0.3177 0.4690; 0.7774 0.5315 0.4191; 0.3189 0.8349 0.3553; 0.8826 0.0540 0.3029", "Zr": "0.1477 0.7560 0.6969; 0.7103 0.9750 0.6437; 0.2525 0.2785 0.5797; 0.7859 0.4924 0.5298; 0.3314 0.7918 0.4634; 0.8648 0.0089 0.4133; 0.4129 0.3134 0.3462; 0.9639 0.5286 0.2953"}}, "run_times": ["a crystal's r²SCAN+rVV10 relaxation in VASP, with steps from PET-MAD, 2 runs (12 atoms): 255 to 263 s each on 16 vCPUs (AMD EPYC).", "a search of the faces with the learned potential PET-MAD, 5 runs (48 to 60 atoms): 259 to 1,097 s each on 16 vCPUs (AMD EPYC, Intel Xeon).", "a film's r²SCAN+rVV10 relaxation in VASP, with steps from PET-MAD, 6 runs (48 to 60 atoms): 281 to 848 s each on 16 vCPUs (AMD EPYC, Intel Xeon).", "relaxations with the learned potential PET-MAD, 3 runs (48 to 60 atoms): 29 to 38 s each on 8 vCPUs (AMD EPYC).", "a film's single points in VASP, in r²SCAN+rVV10, r²SCAN, PBEsol and the LDA, with Bader's charges by critic2, 2 runs (48 to 60 atoms): 765 to 902 s each on 16 vCPUs (AMD EPYC).", "a film's one-shot HSE06 single point in VASP, after one in r²SCAN+rVV10, 2 runs (48 to 60 atoms): 810 to 984 s each on 16 vCPUs (AMD EPYC).", "a crystal's single points in VASP, in r²SCAN+rVV10, r²SCAN, PBEsol and the LDA, with Bader's charges by critic2 (12 atoms): 167 s on 8 vCPUs (AMD EPYC).", "a crystal's one-shot HSE06 single point in VASP, after one in r²SCAN+rVV10, 3 runs (12 atoms): 180 to 282 s each on 8 vCPUs (AMD EPYC).", "a crystal's single points in VASP, in r²SCAN+rVV10, r²SCAN, PBEsol and the LDA, with Bader's charges by critic2, 2 runs (12 atoms): 261 to 322 s each on 16 vCPUs (AMD EPYC).", "a film's HSE06 single point in VASP, after one in r²SCAN+rVV10 (48 atoms): 5,384 s on 32 vCPUs (AMD EPYC).", "a crystal's HSE06 single point in VASP, after one in r²SCAN+rVV10 (12 atoms): 856 s on 32 vCPUs (AMD EPYC).", "a molecule's r²SCAN+rVV10 relaxation in VASP, and its single points in the other functionals (2 atoms): 239 s on 16 vCPUs (AMD EPYC)."]}